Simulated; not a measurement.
{"formula": "SrNiSi", "space_group": "C2/m", "property": "relaxed structure and formation energy", "method": {"name": "r²SCAN", "program": "dft", "known_error": "On alloys and other crystals with few anions or none in our tests, it missed measured formation enthalpies by 0.05 eV per atom and volumes by 1.5% on average. Its competing phases and elements may have used any of our builds. Put on one zero, their energies agreed within 0.13 meV per atom in nine of ten, but about one magnetic run in fifty ended in another state."}, "notes": ["A learned potential took the relaxation's first steps, and DFT finished it. No distortion of lower symmetry was looked for, except any that an order of spins or orbitals brings, so the crystal may be unstable against one.", "The hull is built from a list of measured and predicted phases of these elements, in the same method. Most of those were relaxed by a learned potential and then loosely by DFT, which in a few left the potential's cell as it was.", "In our tests the cohesive energies of 22 transition metals missed by 0.4 eV per atom on average, and a compound carries its elements' errors in proportion.", "The states at the Fermi level are averaged over about 0.1 eV.", "The formation energy is relative to fcc Sr (ferromagnetic in r²SCAN, unlike the real metal; the moments lower that metal by about 8 meV per Sr atom), ferromagnetic fcc Ni and diamond Si."], "values": {"formation_energy_eV_per_atom": -0.536, "energy_above_hull_meV_per_atom": 15, "cohesive_energy_eV_per_atom": 4.24, "band_gap_eV": 0.0, "states_at_fermi_level_per_eV_per_atom": 0.55, "unenhanced_sommerfeld_coefficient_mJ_per_K2_per_mol_of_atoms": 1.31, "density_g_per_cm3": 4.38, "volume_Å3_per_atom": 22.03, "magnetic_order": "none", "dimensions_of_bonding": 3, "is_polar": false, "nearest_neighbours_Å": {"Ni–Si": 2.22, "Sr–Ni": 2.97}, "neighbours": {"Sr": "5 Ni at 2.97 to 3.51 Å, 7 Si at 3.35 to 3.53 Å and 2 Sr at 3.70 and 3.72 Å", "Ni": "3 Si (2 at 2.22 and 1 at 2.27 Å), 2 Ni at 2.56 Å and 5 Sr at 2.97 to 3.51 Å", "Si": "3 Ni (2 at 2.22 and 1 at 2.27 Å) and 7 Sr at 3.35 to 3.53 Å"}, "shortest_distances_of_other_pairs_Å": {"Si–Si": 3.69}, "lowest_mixture_of_other_formulas": [{"formula": "SrNi5Si3", "space_group": "Cmcm", "share_of_atoms": 0.6, "formation_energy_eV_per_atom": -0.587, "structure_is_from": "Alexandria"}, {"formula": "Sr2Si", "space_group": "Pnma", "share_of_atoms": 0.4, "formation_energy_eV_per_atom": -0.463, "structure_is_from": "the Materials Project"}], "energy_above_that_mixture_meV_per_atom": 1}, "structure": {"cell": {"a": 11.765, "b": 4.08, "c": 5.696, "beta": 104.81}, "sites": [["Sr", "4i", 0.1045, 0, 0.3067], ["Ni", "4i", 0.204, 0, 0.8767], ["Si", "4i", 0.3714, 0, 0.1836]], "relaxed_in": "r²SCAN", "before_relaxation": {"source": "a calculated one from the Alexandria database", "space_group": "C2/m", "cell": {"a": 11.743, "b": 4.122, "c": 5.718, "beta": 104.66}, "sites": [["Sr", "4i", 0.1048, 0, 0.308], ["Ni", "4i", 0.2034, 0, 0.8757], ["Si", "4i", 0.3731, 0, 0.1833]]}}, "notes_on_the_results": {"notes": ["The crystal lies 15 meV per atom above another structure of this formula, one built by analogy with a form of SrPdSi, in space group P2_13. That structure has a formation energy of −0.552 eV per atom and 20.8 Å³ per atom, and is listed with 12 atoms in its primitive cell. On its own mesh of k-points, that structure's gap is zero in r²SCAN.", "No lower state came from starting with parallel or opposed spins."]}, "run_times": {"relaxation_and_ground_state": ["The learned potential PET-OMat, first guess at the structure, which DFT may not use (6 atoms): 11 s on 4 vCPUs (AMD EPYC).", "r²SCAN single point, 9 runs (6 atoms): from 6 s (240 k-points, light settings) to 16 s (240 k-points, spin-polarised, light settings) on 4 vCPUs (Intel Xeon), summing to 93 s.", "r²SCAN single point, 4 runs (12 atoms, 120 k-points, spin-polarised, light settings): 9 to 11 s each on 16 vCPUs (Intel Xeon), summing to 40 s.", "r²SCAN relaxation (6 atoms, 315 k-points, 5 steps): 12 s on 16 vCPUs (Intel Xeon).", "r²SCAN single point with band energies (6 atoms, 360 k-points, bands at 501 k-points): 11 s on 16 vCPUs (Intel Xeon).", "Together these used 24 vCPU-minutes."]}}